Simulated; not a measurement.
{"molecule": "Mo(acac)", "what": "How (acetylacetonato)molybdenum ionises, takes up an electron and breaks into ions, in the gas", "formula": "C5H7MoO2", "ligands": {"acac": "acetylacetonato"}, "about": "Each species is calculated as one molecule in vacuum, in its lowest form found. Molecules are chosen to fill series, and some have never been made.", "series": ["The ions of M(acac), in the gas", "The ions of MoX, in the gas", "The ions of MoOₙ(acac), in the gas", "The ions of Mo(acac)ₙ, in the gas", "Ions by the loss of acac from M(acac), in the gas", "Ions by the loss of X from MoX, in the gas", "Ions by the loss of acac from MoOₙ(acac), in the gas", "Ions by the loss of acac from Mo(acac)ₙ, in the gas"], "method": {"program": "PySCF 2.15.1, with density fitting. Our own code converges most of its orbitals, by direct minimisation, moves the atoms, and does some of its sums in a faster order.", "structures": "Relaxed in ωB97X-D3(BJ) and def2-TZVP (def2-SVP on C and H past 12 atoms), with core potentials beyond Kr, and with diffuse s and p functions for an anion. Differences of its forces gave the harmonic vibrations. Hirshfeld's charges and spins rest on spherical, spin-restricted Hartree–Fock atoms in their ground configurations, with fractional fillings.", "search": "A neutral's shapes, conformers and spins were searched with the learned potential OrbMol-v2, and then with DFT. Each ion was relaxed in its likely spins, first in def2-SVP, from the neutral's structure, from forms that the potential proposed and, with up to 8 atoms, from stretched and bent ones. It's the lowest form that any start reached, even if its bonds changed. Other isomers weren't searched for, and may lie lower.", "energies": "Differences of single points on those structures, with all electrons and scalar relativity (X2C), in x2c-TZVPPall with diffuse s, p and d functions (on H, x2c-TZVPall with a diffuse s). Each electronic state is the lowest found in ωB97X-D3(BJ), and the other methods start from it. Open shells are unrestricted, and so is a singlet where that was found to lower it. The main method is ωB97M-V, whose VV10 term is added after convergence, and B2GP-PLYP is a double hybrid. Each species has the spin that is lowest in ωB97M-V, unless all three other functionals put another lower. PBE0, and r²SCAN more so, tend to spread a hole or an extra electron too widely, which makes such ions too stable. An anion counts only if it holds its electron, in ωB97M-V and at its own structure, since the energy of one that doesn't depends on the basis.", "CCSD(T)": "On BHandHLYP's determinant of the same state, in x2c-QZVPPall with diffuse s to f functions (on H, x2c-TZVPPall with diffuse s and p). The empty orbitals are cut to the natural ones with fillings over about 10⁻⁴, and MP2 adds the rest. The valence is correlated, with the outer core of groups 1 to 12 and the filled d shell of groups 13 and 14. It isn't extrapolated to a complete basis.", "shared_terms": "Every method's value includes the same spin–orbit shift, from two-component X2C with Boettger's screening, in a split-valence basis, with 30% exact and 70% non-collinear Slater exchange, whose spin part is scaled where a transition metal's spin would otherwise change. In tests that scaling itself lowered a state by up to 0.14 eV (2% of an ionisation energy), and which states had it isn't recorded. The shift can also miss much of a degenerate level's lowering, which matters most in small radicals of heavy metals. Adiabatic values and thresholds are for 0 K, with the same unscaled zero-point energies. Vertical ones have none. An affinity is positive where the anion lies below the neutral.", "neutrals_whose_search_was_refined_in_PBE0-D3(BJ)_in_dft": ["acac"]}, "checks_against_measurements": ["On 24 measured vertical ionisation energies of transition metals' compounds (d⁰ and d¹⁰ halides and oxides, metallocenes and two carbonyls), ωB97M-V is off by a mean of 0.22 eV (2.3%), which passes the limit of 5% that was set beforehand, as do its trends. It had no case like this one, so this counts as unchecked.", "On 23 measured adiabatic ionisation energies of transition metals' compounds (small oxides, carbonyls, Cp compounds and three monofluorides), ωB97M-V is off by a mean of 0.22 eV (2.9%), which passes the limit of 5% that was set beforehand, as do its trends. It had no case like this one, so this counts as unchecked.", "On 36 measured adiabatic electron affinities of transition metals' compounds (mostly oxides and carbonyls, with only two halides), ωB97M-V is off by a mean of 0.20 eV (9.8%), which passes the limit of 12% that was set beforehand, as do its trends. It had no case like this one, so this counts as unchecked.", "On 14 measured vertical detachment energies (two thirds of them of metal halides' closed-shell anions), ωB97M-V is off by a mean of 0.13 eV (2.7%), but that is too few to judge. It gave no value for 1 more. Its mean signed error is -2.0%, and its largest is 0.22 eV. Its differences between related molecules are 17% off, and 5 of the 5 that are clearly not zero have the right sign. The other methods' mean errors are PBE0-D3(BJ) 11.1% on 14, r²SCAN-D4 15.0% on 14, B2GP-PLYP-D3(BJ) 5.4% on 14, CCSD(T) 1.2% on 14.", "On 16 measured thresholds of dissociative ionisation (of halomethanes, three hydrides and three carbonyls), ωB97M-V is off by a mean of 0.25 eV (2.1%), which passes the limit of 3% that was set beforehand, as do its trends. It had no case like this one, so this counts as unchecked.", "Vertical affinities and the other thresholds have no check of their own."], "check_of_the_search": "120 of these molecules, of up to 25 atoms, were drawn at random and calculated again from other starts, with twice the search. Of 63 main-group ones, 59 kept their ionisation energies and adiabatic affinity within 0.05 eV (about 0.5% of an ionisation energy), and in 1 a value changed by over 0.2 eV or only one search found the ion. Of 57 with a transition metal, 54 kept their ionisation energies and adiabatic affinity within 0.05 eV (about 0.5% of an ionisation energy), and in none a value changed by over 0.2 eV or only one search found the ion.", "check_in_a_second_code": "Psi4 1.11 repeated ωB97M-V's single points for 56 small molecules drawn at random, from its own first guess and with no search for the electronic state. Of 99 adiabatic ionisation energies and affinities, 88 agree within 0.02 eV (about 0.2% of an ionisation energy, or 1% of an affinity), and 9 differ by over 0.1 eV. In 8 of those Psi4's total energies are the higher, as they would be if it stopped in a higher state. The median difference is 0.3 meV. ", "doubts": ["Some of these results are doubtful; see the notes after them."], "ionisation": {"vertical_ionisation_energy": {"eV": {"ωB97M-V": 5.7, "PBE0-D3(BJ)": 5.75, "r²SCAN-D4": 5.81, "B2GP-PLYP-D3(BJ)": 5.68, "CCSD(T)": 5.83}, "agreement": "They agree on its sign, and span 0.15 eV (3% of ωB97M-V's).", "of_which_eV": {"spin–orbit": 0.0}}, "adiabatic_ionisation_energy": {"eV": {"ωB97M-V": 5.31, "PBE0-D3(BJ)": 5.3, "r²SCAN-D4": 5.36, "B2GP-PLYP-D3(BJ)": 5.24, "CCSD(T)": 5.42}, "agreement": "They agree on its sign, and span 0.18 eV (3% of ωB97M-V's).", "of_which_eV": {"zero-point": 0.02, "spin–orbit": 0.0}}, "the_ion's_relaxation_from_the_neutral's_structure_in_ωB97M-V_eV": -0.41, "the_orbital_that_is_emptied_in_ωB97M-V": {"percent_on": {"Mo 5s": 48, "Mo 4d": 29, "O 2p": 8, "beyond the free atoms' filled and partly filled shells": 11}, "rms_radius_Å": 1.9, "without_that_electron_it_is_a": "quintet"}}, "attachment": {"vertical_electron_affinity": {"eV": {"ωB97M-V": 0.35, "PBE0-D3(BJ)": 0.54, "r²SCAN-D4": 0.58, "B2GP-PLYP-D3(BJ)": 0.35, "CCSD(T)": 0.49}, "agreement": "They agree on its sign, and span 0.23 eV (66% of ωB97M-V's).", "of_which_eV": {"spin–orbit": 0.02}}, "adiabatic_electron_affinity": {"eV": {"ωB97M-V": 0.71, "PBE0-D3(BJ)": 0.9, "r²SCAN-D4": 0.95, "B2GP-PLYP-D3(BJ)": 0.73, "CCSD(T)": 0.88}, "agreement": "They agree on its sign, and span 0.24 eV (34% of ωB97M-V's).", "of_which_eV": {"zero-point": 0.06, "spin–orbit": 0.0}}, "anion's_vertical_detachment_energy": {"eV": {"ωB97M-V": 0.93, "PBE0-D3(BJ)": 1.0, "r²SCAN-D4": 0.97, "B2GP-PLYP-D3(BJ)": 0.97, "CCSD(T)": 1.06}, "agreement": "They agree on its sign, and span 0.13 eV (14% of ωB97M-V's).", "of_which_eV": {"spin–orbit": -0.02}}, "the_ion's_relaxation_from_the_neutral's_structure_in_ωB97M-V_eV": -0.31, "the_extra_electron's_orbital_in_the_relaxed_anion_in_ωB97M-V": {"percent_on": {"Mo 5s": 53, "Mo 4d": 16, "O 2s": 4, "beyond the free atoms' filled and partly filled shells": 23}, "rms_radius_Å": 2.3, "without_that_electron_it_is_a": "quartet"}}, "breaking": {"a_threshold_is": "The least energy that an electron has to bring, for two parts at rest in their lowest forms. An ion can appear later than that, since no barrier or rate of breaking is calculated, and attachment happens only at the molecule's resonances, which aren't calculated either. A negative threshold means that the step gives out energy. To break a bond into neutrals or an ion pair, an electron usually has to excite the molecule first, which can take several eV more than the energy given. Only the breaks that are listed were calculated, and another, such as one within a ligand or the loss of H2 or HX, may need less.", "breaks": [{"parts": [{"species": "Mo", "name": "molybdenum atom", "spins": {"Mo": "septet", "Mo⁺": "sextet", "Mo⁻": "sextet"}, "in_ωB97M-V_eV": {"adiabatic ionisation energy": 6.91, "adiabatic electron affinity": 0.62}}, {"species": "acac", "name": "the neutral radical of the acetylacetonato ligand", "spins": {"acac": "doublet", "acac⁺": "singlet", "acac⁻": "singlet"}, "in_ωB97M-V_eV": {"adiabatic ionisation energy, to acac⁺ (rearranged)": 8.28, "adiabatic electron affinity": 2.71}, "notes": ["acac⁺ has 1 new O–C contact at a bonding distance (1.54 Å).", "In the search's def2-SVP, the lowest form with the neutral's bonds is a triplet 1.3 eV higher, which may not be a minimum."]}], "thresholds": [{"bond dissociation energy at 0 K": "Mo(acac) → Mo + acac", "eV": {"ωB97M-V": 3.13, "PBE0-D3(BJ)": 3.02, "r²SCAN-D4": 3.06, "B2GP-PLYP-D3(BJ)": 3.3, "CCSD(T)": 3.14}, "agreement": "They agree on its sign, and span 0.28 eV (9% of ωB97M-V's).", "of_which_eV": {"zero-point": -0.09, "spin–orbit": 0.0}}, {"dissociative ionisation": "e⁻ + Mo(acac) → Mo⁺ + acac + 2 e⁻", "eV": {"ωB97M-V": 10.05, "PBE0-D3(BJ)": 10.21, "r²SCAN-D4": 10.53, "B2GP-PLYP-D3(BJ)": 10.27, "CCSD(T)": 10.23}, "agreement": "They agree on its sign, and span 0.48 eV (5% of ωB97M-V's).", "of_which_eV": {"zero-point": -0.09, "spin–orbit": 0.0}, "dissociation_energy_of_Mo(acac)⁺_into_these_in_ωB97M-V_eV": 4.74}, {"dissociative ionisation": "e⁻ + Mo(acac) → Mo + acac⁺ (rearranged) + 2 e⁻", "eV": {"ωB97M-V": 11.42, "PBE0-D3(BJ)": 11.39, "r²SCAN-D4": 11.48, "B2GP-PLYP-D3(BJ)": 11.61, "CCSD(T)": 11.51}, "agreement": "They agree on its sign, and span 0.22 eV (2% of ωB97M-V's).", "of_which_eV": {"zero-point": -0.06, "spin–orbit": 0.0}, "dissociation_energy_of_Mo(acac)⁺_into_these_in_ωB97M-V_eV": 6.11}, {"dissociative attachment": "e⁻ + Mo(acac) → Mo⁻ + acac", "eV": {"ωB97M-V": 2.52, "PBE0-D3(BJ)": 2.67, "r²SCAN-D4": 2.73, "B2GP-PLYP-D3(BJ)": 2.73, "CCSD(T)": 2.44}, "agreement": "They agree on its sign, and span 0.29 eV (12% of ωB97M-V's).", "of_which_eV": {"zero-point": -0.09, "spin–orbit": 0.0}, "dissociation_energy_of_Mo(acac)⁻_into_these_in_ωB97M-V_eV": 3.22}, {"dissociative attachment": "e⁻ + Mo(acac) → Mo + acac⁻", "eV": {"ωB97M-V": 0.42, "PBE0-D3(BJ)": 0.33, "r²SCAN-D4": 0.35, "B2GP-PLYP-D3(BJ)": 0.49, "CCSD(T)": 0.39}, "agreement": "They agree on its sign, and span 0.16 eV (38% of ωB97M-V's).", "of_which_eV": {"zero-point": -0.08, "spin–orbit": 0.0}, "dissociation_energy_of_Mo(acac)⁻_into_these_in_ωB97M-V_eV": 1.12}, {"ion pair": "e⁻ + Mo(acac) → Mo⁺ + acac⁻ + e⁻", "eV": {"ωB97M-V": 7.33, "PBE0-D3(BJ)": 7.52, "r²SCAN-D4": 7.83, "B2GP-PLYP-D3(BJ)": 7.46, "CCSD(T)": 7.48}, "agreement": "They agree on its sign, and span 0.50 eV (7% of ωB97M-V's).", "of_which_eV": {"zero-point": -0.08, "spin–orbit": 0.0}}]}], "notes": ["In ωB97M-V the lowest dissociative ionisation here is e⁻ + Mo(acac) → Mo⁺ + acac + 2 e⁻, at 10.05 eV. It's the lowest in the other methods too.", "In ωB97M-V the lowest dissociative attachment here is e⁻ + Mo(acac) → Mo + acac⁻, at 0.42 eV. It's the lowest in the other methods too."]}, "structures": [{"species": "Mo(acac)", "spin": "sextet", "⟨S²⟩_in_ωB97M-V": 8.76, "spins_relaxed": ["doublet", "quartet", "sextet"], "electronic_energies_of_other_low_spins_over_this_one_eV": {"quartet": {"ωB97M-V": 0.13, "PBE0-D3(BJ)": -0.04, "r²SCAN-D4": -0.12, "B2GP-PLYP-D3(BJ)": 0.1, "note": "This is a mixture of spins (⟨S²⟩ is 4.36 in ωB97M-V), so the pure quartet's gap may differ much."}}, "starts_relaxed": {"by the learned potential": 58, "by DFT": 3}, "in_ωB97X-D3(BJ)": {"parts": [{"part": "Mo", "count": 1, "Hirshfeld_charge_e": 0.22, "Hirshfeld_spin": 4.73}, {"part": "acac", "count": 1, "distances_Å": {"Mo–O": [2.011, 2.214]}, "Hirshfeld_charge_e": -0.22, "Hirshfeld_spin": 0.27}], "angles_degrees": {"O–Mo–O": [85]}, "zero_point_energy_eV": 3.068, "atoms_Å": "Mo 0.000 0.000 0.000; C -3.631 -1.075 2.469; C -2.803 -0.585 1.304; O -1.549 -0.623 1.455; C -3.461 -0.122 0.136; C -2.827 0.356 -1.011; C -3.646 0.818 -2.189; O -1.555 0.455 -1.191; H -3.354 -2.118 2.689; H -4.711 -1.014 2.280; H -3.380 -0.477 3.359; H -4.551 -0.141 0.131; H -3.362 0.230 -3.075; H -4.725 0.721 -2.013; H -3.401 1.870 -2.405"}}, {"species": "Mo(acac)⁺", "spin": "quintet", "⟨S²⟩_in_ωB97M-V": 6.01, "spins_relaxed": ["singlet", "triplet", "quintet", "septet"], "starts_relaxed": {"by the learned potential": 46, "by DFT": 7}, "in_ωB97X-D3(BJ)": {"parts": [{"part": "Mo", "count": 1, "Hirshfeld_charge_e": 0.86, "Hirshfeld_spin": 3.72}, {"part": "acac", "count": 1, "distances_Å": {"Mo–O": [1.962, 1.962]}, "Hirshfeld_charge_e": 0.14, "Hirshfeld_spin": 0.28}], "angles_degrees": {"O–Mo–O": [93]}, "zero_point_energy_eV": 3.088, "atoms_Å": "Mo 0.000 0.000 0.000; C 3.674 -2.112 -0.447; C 2.433 -1.613 0.219; O 1.694 -0.841 -0.523; C 2.121 -1.965 1.540; C 0.994 -1.559 2.269; C 0.775 -2.008 3.678; O 0.064 -0.780 1.800; H 3.395 -2.662 -1.359; H 4.265 -2.761 0.210; H 4.283 -1.250 -0.761; H 2.824 -2.620 2.052; H 1.586 -2.652 4.039; H -0.182 -2.551 3.736; H 0.686 -1.123 4.328"}}, {"species": "Mo(acac)⁻", "spin": "quintet", "⟨S²⟩_in_ωB97M-V": 6.79, "spins_relaxed": ["singlet", "triplet", "quintet", "septet"], "electronic_energies_of_other_low_spins_over_this_one_eV": {"septet": {"ωB97M-V": -0.02, "PBE0-D3(BJ)": 0.15, "r²SCAN-D4": 0.14, "B2GP-PLYP-D3(BJ)": 0.03}, "triplet": {"ωB97M-V": 0.0, "PBE0-D3(BJ)": 0.2, "r²SCAN-D4": 0.19, "B2GP-PLYP-D3(BJ)": 0.11, "note": "This is a mixture of spins (⟨S²⟩ is 3.28 in ωB97M-V), so the pure triplet's gap may differ much."}}, "starts_relaxed": {"by the learned potential": 46, "by DFT": 7}, "in_ωB97X-D3(BJ)": {"parts": [{"part": "Mo", "count": 1, "Hirshfeld_charge_e": -0.1, "Hirshfeld_spin": 4.56}, {"part": "acac", "count": 1, "distances_Å": {"Mo–O": [1.995, 1.995]}, "Hirshfeld_charge_e": -0.91, "Hirshfeld_spin": -0.56}], "angles_degrees": {"O–Mo–O": [91]}, "zero_point_energy_eV": 3.007, "atoms_Å": "Mo 0.000 0.000 0.000; C -2.176 -1.703 3.336; C -1.000 -1.449 2.429; O -1.256 -0.608 1.426; C 0.249 -2.051 2.638; C 1.404 -1.888 1.862; C 2.697 -2.590 2.187; O 1.464 -1.107 0.782; H -1.919 -2.400 4.149; H -3.026 -2.129 2.769; H -2.537 -0.760 3.787; H 0.331 -2.719 3.502; H 2.601 -3.222 3.084; H 3.022 -3.229 1.344; H 3.509 -1.859 2.362"}}], "notes_on_the_results": {"doubts": ["The methods disagree on the spin of Mo(acac): the quartet is lower in PBE0-D3(BJ) and r²SCAN-D4, by up to 0.12 eV. The relaxed Mo(acac) is taken as the sextet in every method.", "The methods disagree on the spin of Mo(acac)⁻: the septet is lower in ωB97M-V, by up to 0.02 eV. The relaxed Mo(acac)⁻ is taken as the quintet in every method.", "The triplet of Mo(acac)⁻ lies too close to its quintet to be sure of its spin.", "In ωB97M-V, Mo(acac)⁻ is a mixture of spins (⟨S²⟩ is 6.79, against 6.00 for a pure quintet), and no energy is corrected for that.", "In ωB97M-V, Mo(acac)⁻ at the neutral's structure is a mixture of spins (⟨S²⟩ is 6.75, against 6.00 for a pure quintet), and no energy is corrected for that.", "In ωB97M-V, Mo(acac) at the anion's structure is a mixture of spins (⟨S²⟩ is 4.26, against 3.75 for a pure quartet), and no energy is corrected for that."]}, "run_times": ["search over shapes, conformers and spins, with the learned potential OrbMol-v2 (15 atoms): 80 s on 4 vCPUs (AMD EPYC).", "ωB97X-D3(BJ) relaxations of a neutral species, with its vibrations, and its single points in four functionals and with spin–orbit coupling, and its ions at that structure, its Hartree–Fock orbitals and its dipole in small fields, in PySCF, 2 runs (14 to 15 atoms): 653 to 1,615 s each on 8 vCPUs (AMD EPYC).", "CCSD(T) in a quadruple-zeta basis, in PySCF, 6 runs (15 atoms): 4,714 to 15,408 s each on 32 vCPUs (AMD EPYC, Intel Xeon).", "search over the ions' shapes, conformers and spins, with the learned potential OrbMol-v2, 2 runs (14 to 15 atoms): 83 to 151 s each on 4 vCPUs (AMD EPYC).", "ωB97X-D3(BJ) relaxations of a cation, with its vibrations, and its single points in four functionals and with spin–orbit coupling, in PySCF, 2 runs (14 to 15 atoms): 431 to 1,058 s each on 8 vCPUs (AMD EPYC, Intel Xeon).", "ωB97X-D3(BJ) relaxations of an anion, with its vibrations, and its single points in four functionals and with spin–orbit coupling, in PySCF, 2 runs (14 to 15 atoms): 517 to 2,644 s each on 8 vCPUs (Intel Xeon).", "ωB97X-D3(BJ) relaxations of a neutral species, with its vibrations, and its single points in four functionals and with spin–orbit coupling, and its ions at that structure, its Hartree–Fock orbitals and its dipole in small fields, in PySCF (1 atoms): 51 s on 4 vCPUs (AMD EPYC).", "CCSD(T) in a quadruple-zeta basis, in PySCF, 3 runs (1 atoms): 22 to 31 s each on 4 vCPUs (AMD EPYC).", "ωB97X-D3(BJ) relaxations of a cation, with its vibrations, and its single points in four functionals and with spin–orbit coupling, in PySCF (1 atoms): 43 s on 4 vCPUs (AMD EPYC).", "ωB97X-D3(BJ) relaxations of an anion, with its vibrations, and its single points in four functionals and with spin–orbit coupling, in PySCF (1 atoms): 40 s on 4 vCPUs (AMD EPYC).", "CCSD(T) in a quadruple-zeta basis, in PySCF, 6 runs (14 atoms): 240 to 1,885 s each on 16 vCPUs (AMD EPYC, Intel Xeon)."]}